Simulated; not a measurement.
{"series": "Bilayers of one compound, a flat honeycomb, in which one layer is the mirror image of the other", "what_changes": "the compound", "about": "These values are gathered from the members' own records, and the series may have further members that aren't given here. A pair of members is compared in the methods that have both. The methods disagree on it if two put it in opposite orders, each by more than any stated margin, and it's otherwise too close to tell if one is within that margin. Signs are counted likewise. A percentage is null where the mean size is within the margin. Agreement between methods doesn't show that they're right.", "quantities": [{"quantity": "the size of the change in the potential's step between the two hollow stackings, in mV", "methods_and_checks": ["Plane-wave PAW DFT in VASP, for free-standing layers with static nuclei, each in its method's own structure. Any values in HSE06 or the RPA are instead single points on the r²SCAN+rVV10 structures. Each layer's type of structure is assumed, and it may never have been made in that form. r²SCAN+rVV10's steps are 10% off measured ones in bilayers and 20% in thicker stacks, for BN and dichalcogenides. It puts MoS₂'s above those of WS₂, MoSe₂ and WSe₂, where the one study of all four puts it lowest. Barriers, binding energies and gaps weren't checked against measurements, and the one wall's width that was is 51% too large. "], "members": [{"member": "Two layers of BN, parallel", "r²SCAN+rVV10": 230.2, "LDA": 302.5, "HSE06-D3(BJ)": 218.3}, {"member": "Two layers of boron phosphide, parallel", "note": "Its HSE06 values are at 380 eV and 12×12 k-points, which is finer than in most cases.", "r²SCAN+rVV10": 271.3, "LDA": 292.4, "HSE06-D3(BJ)": 271.7}], "agreement": {"margin": 1.0, "all methods": {"on_each_member's_sign": {"agree": 2, "disagree": 0}, "on_each_pair's_order": {"agree": 0, "disagree": 1}}, "LDA against r²SCAN+rVV10": {"on_each_member's_sign": {"agree": 2, "disagree": 0}, "on_each_pair's_order": {"agree": 0, "disagree": 1}, "mean_difference": 46.7, "mean_absolute_difference_as_percent_of_the_mean_size": 18.6, "mean_absolute_difference_in_changes_between_members_as_percent_of_their_mean_size": 124.6}, "HSE06-D3(BJ) against r²SCAN+rVV10": {"on_each_member's_sign": {"agree": 2, "disagree": 0}, "on_each_pair's_order": {"agree": 1, "disagree": 0}, "mean_difference": -5.75, "mean_absolute_difference_as_percent_of_the_mean_size": 2.5, "mean_absolute_difference_in_changes_between_members_as_percent_of_their_mean_size": 29.9}}}, {"quantity": "the barrier to sliding out of the lower hollow, in meV per cell"}, {"quantity": "the binding energy, in meV/Å²"}, {"quantity": "the spacing in the lower hollow, in Å", "methods_and_checks": ["Plane-wave PAW DFT in VASP, for free-standing layers with static nuclei, each in its method's own structure. Any values in HSE06 or the RPA are instead single points on the r²SCAN+rVV10 structures. Each layer's type of structure is assumed, and it may never have been made in that form. r²SCAN+rVV10's steps are 10% off measured ones in bilayers and 20% in thicker stacks, for BN and dichalcogenides. It puts MoS₂'s above those of WS₂, MoSe₂ and WSe₂, where the one study of all four puts it lowest. Barriers, binding energies and gaps weren't checked against measurements, and the one wall's width that was is 51% too large. "], "members": [{"member": "Two layers of BN, parallel", "r²SCAN+rVV10": 3.292, "LDA": 3.223}, {"member": "Two layers of boron phosphide, parallel", "note": "Its HSE06 values are at 380 eV and 12×12 k-points, which is finer than in most cases.", "r²SCAN+rVV10": 3.74, "LDA": 3.536}], "agreement": {"margin": 0.005, "all methods": {"on_each_member's_sign": {"agree": 2, "disagree": 0}, "on_each_pair's_order": {"agree": 1, "disagree": 0}}, "LDA against r²SCAN+rVV10": {"on_each_member's_sign": {"agree": 2, "disagree": 0}, "on_each_pair's_order": {"agree": 1, "disagree": 0}, "mean_difference": -0.137, "mean_absolute_difference_as_percent_of_the_mean_size": 3.9, "mean_absolute_difference_in_changes_between_members_as_percent_of_their_mean_size": 30.1}}}, {"quantity": "the gap in the hollow that is lower in r²SCAN+rVV10, in eV", "methods_and_checks": ["Plane-wave PAW DFT in VASP, for free-standing layers with static nuclei, each in its method's own structure. Any values in HSE06 or the RPA are instead single points on the r²SCAN+rVV10 structures. Each layer's type of structure is assumed, and it may never have been made in that form. r²SCAN+rVV10's steps are 10% off measured ones in bilayers and 20% in thicker stacks, for BN and dichalcogenides. It puts MoS₂'s above those of WS₂, MoSe₂ and WSe₂, where the one study of all four puts it lowest. Barriers, binding energies and gaps weren't checked against measurements, and the one wall's width that was is 51% too large. "], "members": [{"member": "Two layers of BN, parallel", "r²SCAN+rVV10": 5.104, "LDA": 4.327, "HSE06": 5.753}, {"member": "Two layers of boron phosphide, parallel", "note": "Its HSE06 values are at 380 eV and 12×12 k-points, which is finer than in most cases.", "r²SCAN+rVV10": 0.96, "LDA": 0.665, "HSE06": 1.202}], "agreement": {"margin": 0.02, "all methods": {"on_each_member's_sign": {"agree": 2, "disagree": 0}, "on_each_pair's_order": {"agree": 1, "disagree": 0}}, "LDA against r²SCAN+rVV10": {"on_each_member's_sign": {"agree": 2, "disagree": 0}, "on_each_pair's_order": {"agree": 1, "disagree": 0}, "mean_difference": -0.536, "mean_absolute_difference_as_percent_of_the_mean_size": 17.7, "mean_absolute_difference_in_changes_between_members_as_percent_of_their_mean_size": 11.6}, "HSE06 against r²SCAN+rVV10": {"on_each_member's_sign": {"agree": 2, "disagree": 0}, "on_each_pair's_order": {"agree": 1, "disagree": 0}, "mean_difference": 0.446, "mean_absolute_difference_as_percent_of_the_mean_size": 14.7, "mean_absolute_difference_in_changes_between_members_as_percent_of_their_mean_size": 9.8}}}, {"quantity": "a lone shear wall's width in the continuum model, in nm", "methods_and_checks": ["Plane-wave PAW DFT in VASP, for free-standing layers with static nuclei, each in its method's own structure. Any values in HSE06 or the RPA are instead single points on the r²SCAN+rVV10 structures. Each layer's type of structure is assumed, and it may never have been made in that form. r²SCAN+rVV10's steps are 10% off measured ones in bilayers and 20% in thicker stacks, for BN and dichalcogenides. It puts MoS₂'s above those of WS₂, MoSe₂ and WSe₂, where the one study of all four puts it lowest. Barriers, binding energies and gaps weren't checked against measurements, and the one wall's width that was is 51% too large. "], "members": [{"member": "Two layers of BN, parallel", "r²SCAN+rVV10": 6.83, "LDA": 6.52}, {"member": "Two layers of boron phosphide, parallel", "note": "Its HSE06 values are at 380 eV and 12×12 k-points, which is finer than in most cases.", "r²SCAN+rVV10": 5.73, "LDA": 4.49}], "agreement": {"margin": 0.05, "all methods": {"on_each_member's_sign": {"agree": 2, "disagree": 0}, "on_each_pair's_order": {"agree": 1, "disagree": 0}}, "LDA against r²SCAN+rVV10": {"on_each_member's_sign": {"agree": 2, "disagree": 0}, "on_each_pair's_order": {"agree": 1, "disagree": 0}, "mean_difference": -0.775, "mean_absolute_difference_as_percent_of_the_mean_size": 12.3, "mean_absolute_difference_in_changes_between_members_as_percent_of_their_mean_size": 84.5}}}]}